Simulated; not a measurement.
{"material": "amorphous HfSiO₄", "defect": "Nb in place of Hf", "method": "These results are calculated by density functional theory, in the hybrid HSE06 unless a key names another functional. The film is modelled by 6 periodic cells, with no surface, which were chosen from 8 for a low energy, a wide gap and few dangling bonds. First the learned potential PET-MAD-S 1.6 quenched them from the melt at about 70 K/ps, with springs to keep hot anions from pairing. r²SCAN then aged each by keeping whichever of over 100 local disturbances lowered it, and r²SCAN+rVV10 relaxed it to zero stress. Plain r²SCAN then relaxed its atoms once more. Each site is a random Hf atom of a cell. The film only relaxes about the defect, and isn't melted or annealed with it, so an impurity that was there during growth may be bonded otherwise. Our plane-wave PAW DFT code relaxed each charge at fixed volume and spin, first in r²SCAN (500 eV) from distorted starts and from the neighbouring charges' structures, and then in HSE06 (450 eV) from the best of those, at Γ. Spin–orbit coupling and zero-point motion are left out. Charged cells have Kumagai and Oba's correction, and vertical levels that of Gake et al., both in our own code, with the film's dielectric constants from perturbation theory in r²SCAN, at Γ in one to three of its cells.", "known_error": "In our tests, mostly on vacancies, H and main-group guests in oxides and nitrides, a site's thermodynamic level in HSE06 moved by 0.05 eV in VASP at the same structures (root mean square), by 0.2 in a cell four times as large, and by 0.2 with 60% more starts, which moved a mean of six sites by 0.1. Most hardly moved, and a few by 1 eV or more. Those starts moved HSE06's vertical levels by 0.4 eV, and formation energies in both HSE06 and r²SCAN by 0.2, apart from two sites in Si₃N₄. Where we compared them, HSE06's gaps of such cells lay from about 1.5 eV under measured ones (SiO₂ and AlN) to about 1 over (Nb₂O₅), so whether a level near an edge is in a real film's gap isn't settled.", "check_against_measurements": "In HSE06, eleven vertical levels in amorphous oxides were 0.9 eV from measured absorption, photoemission and detrapping energies (root mean square), which misses our bar of 0.6, though an absorption also has the attraction that these leave out. The error in a change was 1.2 eV, against 2.1 for predicting none. HSE06's thermodynamic levels in two silicate glasses failed against redox potentials in melts: under 80% of pairs were in order, and changes were worse than predicting none. A melt compensates each charge and these cells don't, and the errors follow the defect's charge, by about 1 eV for each unit.", "definitions": "A level is the Fermi level at which two relaxed charges are equal in energy, whatever barrier lies between them. A vertical level keeps the atoms of its first charge, and has no attraction between electron and hole. Each method's edges are its own highest filled and lowest empty levels of the same cell with nothing added. They can be tail states, and they and the film's own traps can lie on the miscoordinated atoms that a fast quench leaves. U is the level at which a charge gains an electron less that at which it loses one. It is given only at sites where every carrier is on or beside the defect, and the spin on the Nb changes in both steps with no bond between anions made or broken, so its mean needn't be the difference of the mean levels. A carrier counts as spread if under about half of it lies in a sphere of 15 atoms' volume. So small a cell can't hold a shallow, hydrogen-like state. A state with no unpaired electron is spin-restricted. Each method has its own state of each charge, which is the lowest that it found, except that one with a spread carrier has to be 0.7 eV lower to count, and one with a carrier trapped elsewhere 0.5 eV. Charges that weren't tried can be lower, as the film itself can trap further carriers. A bond is any contact within 0.45 Å of the covalent radii's sum that no third atom bridges at over 80°. Formation energies have the Fermi level at the method's own valence edge, and exchange atoms with bcc Nb and hcp Hf. They leave out what the glass itself gained, where undoing the defect shows a gain. If the Nb held all the change, its formal valence would be the charge plus 4. An atom's spin or share is that in its Voronoi cell.", "charges_tried": ["+1", "0", "−1"], "site": "1 of 6", "place_angstrom": [6.05, 4.79, 9.26], "bonds_of_the_Hf_that_was_there_in_r2scan": "O at 1.91, O at 1.94, O at 2.02, O at 2.03, O at 2.27, O at 2.52 Å", "the_host_cells_atoms_by_number_of_bonds_in_r2scan": {"Hf": {"5": 2, "6": 12, "7": 2, "8": 2}, "O": {"2": 36, "3": 31, "4": 5}, "Si": {"4": 17, "5": 1}}, "structure_before_relaxing_made_from_the_r2scan_host": {"lattice_angstrom": [[11.572, 0.355, 0.356], [0.357, 11.033, -0.283], [0.352, -0.285, 11.253]], "positions_angstrom": {"Hf1": [3.25, 3.2, 6.67], "Hf2": [8.77, 5.44, 6.01], "Hf3": [0.59, 6.2, 6.61], "Hf4": [2.67, 8.62, 6.15], "Hf5": [2.84, 6.57, 9.41], "Hf6": [0.67, 9.71, -0.12], "Hf7": [3.5, 2.41, 3.36], "Hf8": [0.32, 1.63, 1.77], "Hf9": [6.57, 3.13, 6.55], "Hf10": [3.47, 0.75, 0.31], "Hf11": [0.49, 3.52, 4.79], "Hf12": [5.27, 6.72, 6.67], "Hf13": [10.59, 7.65, 10.1], "Hf14": [1.68, 0.74, 9.2], "Hf15": [11.48, 4.37, 10.07], "Hf16": [1.31, 0.48, 5.88], "Hf17": [9.54, 1.51, 6.75], "O18": [0.95, 11.45, 3.17], "O19": [2.25, 2.2, 5.0], "O20": [1.36, 9.3, 1.7], "O21": [9.23, 7.22, 6.86], "O22": [10.44, 0.63, 1.52], "O23": [2.72, 4.37, 1.02], "O24": [3.57, 7.61, -0.39], "O25": [12.03, 2.6, 9.55], "O26": [6.79, 7.86, 6.3], "O27": [2.51, 6.87, 7.48], "O28": [1.27, 7.74, 10.05], "O29": [8.77, 8.81, 4.76], "O30": [7.35, 1.3, 6.93], "O31": [4.82, 6.25, 8.56], "O32": [0.79, 5.78, 1.98], "O33": [4.19, 7.6, 5.08], "O34": [7.98, 6.93, 1.69], "O35": [8.7, 7.55, 10.51], "O36": [-0.24, 2.93, 3.08], "O37": [8.14, 6.01, 4.29], "O38": [10.87, 5.4, 5.78], "O39": [4.35, 8.7, 7.47], "O40": [11.38, 2.32, 6.17], "O41": [5.96, 10.83, 7.88], "O42": [2.33, 1.64, 7.45], "O43": [4.88, 3.63, 7.69], "O44": [1.59, -0.82, 7.57], "O45": [10.54, 9.04, 8.75], "O46": [7.94, 2.31, 10.97], "O47": [0.63, 8.27, 6.69], "O48": [7.37, 4.51, 2.29], "O49": [1.61, 0.21, 11.35], "O50": [9.88, 5.38, 2.55], "O51": [4.13, 5.16, 5.46], "O52": [1.75, 9.58, 4.54], "O53": [8.53, -0.8, 2.84], "O54": [9.13, 0.39, 5.13], "O55": [3.86, 10.68, 9.33], "O56": [8.26, 9.83, 7.06], "O57": [7.31, 3.33, 8.68], "O58": [2.26, 4.65, 9.83], "O59": [8.8, 3.46, 6.42], "O60": [4.78, 4.02, 10.45], "O61": [3.35, 6.24, 2.9], "O62": [3.01, 2.12, 10.37], "O63": [1.59, 4.37, 6.51], "O64": [11.44, 6.11, 8.83], "O65": [4.05, 9.95, 0.64], "O66": [9.31, 1.62, 8.73], "O67": [11.15, 5.99, 11.46], "O68": [11.04, 9.53, 3.81], "O69": [12.18, 10.65, 9.55], "O70": [4.76, 1.98, 5.74], "O71": [7.08, 1.96, 2.25], "O72": [11.33, 11.1, 6.94], "O73": [7.05, 5.64, 10.69], "O74": [2.15, 4.15, 3.54], "O75": [9.59, 4.01, 9.84], "O76": [5.38, 1.24, 0.36], "O77": [3.33, -0.32, 5.83], "O78": [6.33, 10.63, 5.29], "O79": [10.3, 9.41, 0.4], "O80": [6.86, 3.3, 4.59], "O81": [6.02, 8.14, 0.68], "O82": [4.99, 3.48, 2.77], "O83": [5.7, 8.91, 9.7], "O84": [4.37, 0.65, 3.6], "O85": [2.46, 1.77, 1.84], "O86": [7.9, 0.17, 0.53], "O87": [1.85, 6.72, 5.0], "O88": [11.48, 3.96, 0.87], "O89": [6.81, 5.27, 6.91], "Si90": [6.59, 3.31, 3.01], "Si91": [7.07, 10.86, 6.71], "Si92": [3.26, 3.67, 10.72], "Si93": [2.26, 5.2, 2.3], "Si94": [9.12, -0.37, 1.41], "Si95": [0.91, 9.81, 3.16], "Si96": [11.12, 5.43, 1.56], "Si97": [4.96, 9.76, 8.54], "Si98": [8.31, 8.41, 6.26], "Si99": [9.52, 10.05, 4.04], "Si100": [4.74, 8.7, -0.11], "Si101": [7.26, 7.19, 0.26], "Si102": [11.75, 9.94, 8.05], "Si103": [6.94, 1.49, 0.7], "Si104": [8.58, 2.77, 9.56], "Si105": [3.35, 6.29, 4.53], "Si106": [4.61, 0.39, 5.17], "Si107": [8.31, 5.74, 2.7], "Nb108": [6.05, 4.79, 9.26]}}, "gap_in_hse06_ev": 5.88, "gap_in_r2scan_ev": 4.72, "levels": [{"charges": "+1/0", "above_valence_edge_in_hse06_ev": 4.01, "below_conduction_edge_in_hse06_ev": 1.87, "above_valence_edge_in_r2scan_ev": 3.22}, {"charges": "0/−1", "above_valence_edge_in_hse06_ev": 4.89, "below_conduction_edge_in_hse06_ev": 0.99, "above_valence_edge_in_r2scan_ev": 4.08}], "vertical_levels": [{"from_charge": "+1", "to_charge": "0", "above_valence_edge_in_hse06_ev": 5.41, "below_conduction_edge_in_hse06_ev": 0.47}, {"from_charge": "0", "to_charge": "+1", "above_valence_edge_in_hse06_ev": 2.13, "below_conduction_edge_in_hse06_ev": 3.75}, {"from_charge": "0", "to_charge": "−1", "above_valence_edge_in_hse06_ev": 6.0, "below_conduction_edge_in_hse06_ev": -0.12, "notes_on_hse06": ["Here it lies within the conduction band."]}, {"from_charge": "−1", "to_charge": "0", "above_valence_edge_in_hse06_ev": 3.35, "below_conduction_edge_in_hse06_ev": 2.53}], "u_by_charge_in_hse06_ev": {"0": 0.88}, "states_in_hse06": [{"charge": "+1", "unpaired_electrons": 0, "lowest_of_the_charges_tried_at_fermi_levels": "below 4.01 eV", "formation_energy_in_r2scan_ev": -0.03, "correction_included_in_hse06_ev": 0.09, "bonds_of_the_added_Nb": "O at 1.82, O at 1.85, O at 1.91, O at 1.93, O at 2.16, O at 2.48 Å", "unpaired_electrons_tried_in_either_method": [0], "starts": {"HSE06": 1, "r²SCAN": 7}, "largest_force_ev_per_angstrom": 0.042, "relaxed_positions_of_atoms_that_moved_over_0.15_angstrom": {"O34": [7.92, 6.79, 1.6], "O73": [6.97, 5.61, 10.51]}}, {"charge": "0", "unpaired_electrons": 1, "carriers": "on or beside the defect", "lowest_of_the_charges_tried_at_fermi_levels": "above 4.01 eV and below 4.89 eV", "formation_energy_in_r2scan_ev": 3.19, "bonds_of_the_added_Nb": "O at 1.88, O at 2.01, O at 2.01, O at 2.03, O at 2.19, O at 2.33 Å", "atoms_with_most_spin": [{"atom": "Nb108", "spin": 0.78}], "unpaired_electrons_tried_in_either_method": [1], "starts": {"HSE06": 1, "r²SCAN": 11}, "largest_force_ev_per_angstrom": 0.019, "relaxed_positions_of_atoms_that_moved_over_0.15_angstrom": {"Hf3": [0.47, 6.1, 6.73], "Hf4": [2.56, 8.5, 6.25], "Hf6": [1.04, 9.44, -0.19], "Hf7": [3.51, 2.88, 3.28], "Hf10": [3.51, 0.93, 0.32], "Hf12": [5.45, 6.98, 6.81], "Hf13": [10.48, 7.6, 10.23], "Hf15": [11.35, 4.27, 10.11], "Hf16": [1.49, 0.47, 5.75], "O18": [1.15, 11.36, 3.2], "O20": [1.49, 9.19, 1.72], "O21": [9.35, 7.3, 6.8], "O24": [3.13, 8.31, -0.6], "O25": [12.0, 2.47, 9.74], "O26": [6.92, 8.04, 6.29], "O27": [2.47, 6.75, 7.59], "O28": [1.12, 7.41, 10.06], "O31": [4.94, 6.56, 8.68], "O32": [0.69, 6.01, 1.68], "O33": [4.16, 7.17, 5.27], "O34": [7.59, 6.79, 1.81], "O35": [8.57, 7.49, 10.72], "O36": [-0.45, 2.71, 3.19], "O37": [8.0, 5.98, 4.39], "O41": [6.04, 10.84, 7.75], "O43": [4.79, 4.01, 7.59], "O44": [1.8, -0.76, 7.39], "O45": [10.3, 8.99, 8.85], "O47": [0.6, 8.21, 6.89], "O48": [7.69, 4.3, 2.39], "O49": [1.73, 0.1, 11.28], "O50": [9.87, 5.66, 2.7], "O51": [3.71, 4.58, 4.94], "O52": [1.81, 9.41, 4.57], "O55": [3.94, 10.84, 9.25], "O56": [8.38, 9.97, 6.91], "O57": [7.09, 3.29, 8.73], "O58": [1.87, 4.64, 9.93], "O60": [4.25, 4.84, 10.18], "O61": [3.13, 6.3, 2.93], "O62": [3.18, 2.29, 10.35], "O63": [1.45, 4.32, 6.62], "O64": [11.2, 6.04, 8.86], "O65": [4.24, 10.15, 0.71], "O66": [9.16, 1.6, 8.7], "O67": [10.8, 5.86, 11.44], "O69": [12.35, 10.37, 9.47], "O70": [4.82, 1.99, 6.06], "O72": [11.22, 10.99, 7.09], "O73": [6.97, 5.45, 10.7], "O74": [1.72, 4.23, 3.33], "O75": [9.48, 3.99, 9.68], "O77": [3.39, -0.16, 5.46], "O78": [6.37, 10.74, 5.13], "O79": [10.51, 9.46, 0.38], "O80": [6.67, 3.29, 4.59], "O81": [5.65, 7.88, 0.5], "O82": [5.12, 3.67, 2.5], "O84": [4.56, 1.24, 3.61], "O87": [1.76, 6.63, 5.13], "O88": [11.37, 3.99, 1.0], "O89": [6.85, 5.39, 7.06], "Si91": [7.11, 10.92, 6.56], "Si92": [3.08, 3.84, 10.7], "Si93": [2.04, 5.34, 2.2], "Si94": [9.27, -0.34, 1.36], "Si96": [10.97, 5.49, 1.56], "Si98": [8.47, 8.51, 6.19], "Si100": [4.63, 8.9, -0.19], "Si101": [7.05, 7.06, 0.31], "Si102": [11.49, 9.8, 8.15], "Si105": [3.17, 6.07, 4.55], "Si106": [4.71, 0.63, 5.08], "Nb108": [5.99, 4.93, 9.18]}}, {"charge": "−1", "unpaired_electrons": 0, "carriers": "on or beside the defect", "lowest_of_the_charges_tried_at_fermi_levels": "above 4.89 eV", "formation_energy_in_r2scan_ev": 7.27, "correction_included_in_hse06_ev": 0.16, "bonds_of_the_added_Nb": "O at 1.89, O at 2.05, O at 2.07, O at 2.11, O at 2.15, O at 2.34 Å", "other_minima": [{"uncorrected_energy_over_this_in_hse06_ev": 0.02, "unpaired_electrons": 2}, {"uncorrected_energy_over_this_in_hse06_ev": 0.09, "unpaired_electrons": 0}], "unpaired_electrons_tried_in_either_method": [0, 2], "starts": {"HSE06": 3, "r²SCAN": 21}, "largest_force_ev_per_angstrom": 0.024, "relaxed_positions_of_atoms_that_moved_over_0.15_angstrom": {"Hf3": [0.46, 6.13, 6.74], "Hf4": [2.61, 8.49, 6.29], "Hf5": [2.84, 6.46, 9.52], "Hf6": [1.07, 9.44, -0.15], "Hf7": [3.53, 2.9, 3.3], "Hf10": [3.49, 0.93, 0.35], "Hf12": [5.48, 6.89, 7.03], "Hf13": [10.5, 7.64, 10.25], "Hf15": [11.29, 4.27, 10.1], "Hf16": [1.5, 0.47, 5.8], "O18": [1.12, 11.36, 3.24], "O21": [9.4, 7.29, 6.76], "O22": [10.41, 0.81, 1.63], "O24": [3.05, 8.34, -0.51], "O25": [11.96, 2.48, 9.73], "O26": [6.94, 8.03, 6.51], "O27": [2.42, 6.75, 7.64], "O28": [1.08, 7.43, 10.1], "O30": [7.41, 1.37, 6.8], "O31": [4.77, 6.73, 8.89], "O32": [0.7, 6.01, 1.67], "O33": [4.2, 7.09, 5.39], "O34": [7.56, 6.74, 1.72], "O35": [8.6, 7.68, 10.79], "O36": [-0.48, 2.72, 3.22], "O37": [7.98, 6.01, 4.32], "O39": [4.39, 8.83, 7.41], "O43": [4.79, 4.27, 7.43], "O44": [1.81, -0.75, 7.43], "O45": [10.33, 9.01, 8.85], "O47": [0.62, 8.24, 6.89], "O48": [7.71, 4.26, 2.37], "O50": [9.86, 5.69, 2.68], "O51": [3.68, 4.54, 4.89], "O52": [1.85, 9.42, 4.6], "O53": [8.66, -0.86, 2.78], "O55": [3.93, 10.86, 9.29], "O56": [8.42, 9.99, 6.95], "O57": [7.02, 3.22, 8.72], "O58": [1.81, 4.63, 9.97], "O60": [4.2, 4.75, 10.08], "O61": [3.13, 6.29, 2.95], "O62": [3.09, 2.26, 10.38], "O63": [1.46, 4.34, 6.63], "O64": [11.18, 6.05, 8.86], "O65": [4.19, 10.16, 0.77], "O66": [9.15, 1.6, 8.7], "O67": [10.77, 5.87, 11.43], "O69": [12.38, 10.38, 9.5], "O70": [4.85, 2.02, 6.15], "O72": [11.26, 11.02, 7.11], "O73": [7.03, 5.68, 10.43], "O74": [1.7, 4.21, 3.3], "O75": [9.42, 3.98, 9.69], "O77": [3.4, -0.12, 5.51], "O79": [10.53, 9.5, 0.4], "O80": [6.69, 3.28, 4.58], "O81": [5.62, 7.91, 0.53], "O82": [5.13, 3.66, 2.49], "O83": [5.68, 9.09, 9.72], "O84": [4.6, 1.29, 3.69], "O87": [1.79, 6.64, 5.15], "O88": [11.34, 3.99, 1.01], "O89": [7.0, 5.31, 6.95], "Si92": [3.04, 3.82, 10.69], "Si93": [2.05, 5.34, 2.2], "Si94": [9.26, -0.33, 1.39], "Si96": [10.97, 5.5, 1.55], "Si98": [8.45, 8.51, 6.26], "Si100": [4.58, 8.91, -0.15], "Si101": [7.05, 7.16, 0.24], "Si102": [11.54, 9.83, 8.16], "Si104": [8.38, 2.74, 9.52], "Si105": [3.21, 6.07, 4.58], "Si106": [4.73, 0.67, 5.16], "Nb108": [5.95, 5.06, 9.01]}}]}